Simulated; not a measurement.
{"formula": "KIrTeO6", "space_group": "Imma", "property": "altermagnetism and spin splitting", "method": {"name": "r²SCAN", "program": "dft", "known_error": "Its classing of a given order agreed with a second analysis for all 137 antiferromagnets in our tests, so it is as sure as the calculated order and structure."}, "notes": ["These values belong to the calculated collinear order, which may well not be the real one, and another order would have others.", "The values leave out spin–orbit coupling.", "The remaining notes are on the crystal's structure and ground state.", "The magnetic orders were compared without spin–orbit coupling, which is strong on Ir, and can change which is lowest.", "r²SCAN can choose the wrong magnetic order, or give one to a crystal that really has none."], "caution": "The crystal's structure or ground state is in some doubt; see the notes after the results.", "structure": {"cell": {"a": 7.024, "b": 7.219, "c": 10.05}, "sites": [["K", "4e", 0, 0.25, 0.6255], ["Ir", "4c", 0.25, 0.25, 0.25], ["Te", "4a", 0, 0, 0], ["O", "4e", 0, 0.25, 0.3217], ["O", "4e", 0, 0.25, 0.9291], ["O", "16j", 0.2009, 0.0462, 0.1249]], "relaxed_in": "r²SCAN", "starting_structure": "a calculated one from the Alexandria database"}, "values": {"is_altermagnet": false, "largest_spin_moment_within_a_sphere_μB": 0.68, "best_other_order_less_best_altermagnet_meV_per_magnetic_atom": -1.6}, "ground_state": {"method": "r²SCAN", "program": "dft", "energy_above_hull_meV_per_atom": 6, "magnetic_order": "antiferromagnetic"}, "notes_on_the_results": {"notes": ["In the calculated order, spins are opposed in all of the Ir–Ir pairs at 3.51 Å. The real crystal's pattern can be another.", "It isn't an altermagnet, since a translation takes one spin's atoms to the other's, which makes the two spins' bands the same at every k-point. Of the orders that were searched, the best altermagnet lies 1.6 meV per Ir higher.", "The remaining notes are on the crystal's structure and ground state.", "The ground state's band edges weren't searched for again with spin–orbit coupling, so its gap with that may be too wide.", "Without a U, the gap in r²SCAN of a compound with moments on an open d shell can be several times too narrow.", "By the formula's charges, its Ir has four 5d electrons, and in an octahedron spin–orbit coupling usually leaves such an ion with no moment (J = 0). So the real crystal may well have no moments on Ir, and no order of them. In our tests K₂OsBr₆ and Ba₂YIrO₆ kept their moments even with the coupling, though both are really non-magnetic (Warzanowski et al., doi:10.1103/PhysRevB.108.125120, 2023; and Hammerath et al., arXiv:1707.06027, 2017)."]}}